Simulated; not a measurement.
{"formula": "AgNi3O2F6", "space_group": "P-3m1", "property": "magnetic ordering temperature, exchange couplings and magnons", "method": {"name": "r²SCAN linear response, with a classical Monte Carlo", "program": "The DFT code and UppASD 6.0.2"}, "notes": ["These values belong to the calculated collinear order, which may well not be the real one, and another order would have others.", "The spins are turned slightly, with all the electrons free to relax, and the energy is mapped on E = −Σ J e·e over pairs of unit vectors, so a positive J favours parallel spins.", "The response leaves out the U with which the crystal was relaxed.", "The model leaves out anisotropy, which can hold a collinear order against a small gain.", "The Curie–Weiss temperature is much rougher than an ordering temperature, and can have the wrong sign where couplings compete.", "A coupling's neighbours are the number of such pairs that an atom of its first site has, on average.", "The remaining notes are on the crystal's structure and ground state.", "r²SCAN+U can choose the wrong magnetic order, or give one to a crystal that really has none."], "caution": "Some of these results are doubtful; see the notes after them.", "structure": {"cell": {"a": 5.772, "c": 5.188}, "sites": [["Ag", "1a", 0, 0, 0], ["Ni", "3f", 0.5, 0, 0.5], ["O", "2d", "1/3", "2/3", 0.3349], ["F", "6i", 0.1727, 0.8273, 0.7122]], "relaxed_in": "r²SCAN+U (U = 2.4 eV on Ni)", "starting_structure": "a calculated one, made by putting other elements into a structure from the Materials Project or the Crystallography Open Database and relaxing it with the learned potential PET-OMat"}, "values": {"curie_temperature_K": null, "mean_field_temperature_K": null, "curie_weiss_temperature_K": 32, "model_keeps_the_order": false, "magnon_bandwidth_meV": null, "mean_spins_with_what_they_induce_μB": {"Ni": 1.0}, "chief_couplings": [{"pair": "Ni–Ni", "distance_Å": 2.89, "neighbours": 4, "J_meV": -2.53}, {"pair": "Ni–Ni", "distance_Å": 5.0, "neighbours": 4, "J_meV": 0.3}, {"pair": "Ni–Ni", "distance_Å": 5.77, "neighbours": 4, "J_meV": 1.21}, {"pair": "Ni–Ni", "distance_Å": 5.77, "neighbours": 2, "J_meV": 0.18}, {"pair": "Ni–Ni", "distance_Å": 5.94, "neighbours": 8, "J_meV": 0.45}, {"pair": "Ni–Ni", "distance_Å": 7.2, "neighbours": 4, "J_meV": 0.5}, {"pair": "Ni–Ni", "distance_Å": 7.2, "neighbours": 4, "J_meV": 0.34}, {"pair": "Ni–Ni", "distance_Å": 7.76, "neighbours": 4, "J_meV": 0.82}, {"pair": "Ni–Ni", "distance_Å": 7.76, "neighbours": 8, "J_meV": 0.03}]}, "ground_state": {"method": "r²SCAN+U", "program": "dft", "energy_above_hull_meV_per_atom": 218, "magnetic_order": "ferrimagnetic"}, "notes_on_the_results": {"notes": ["An oxide or a halide without a gap is often a false metal, whose couplings can be far from the real crystal's.", "In this calculation it is a metal. The moments on Ag (0.22 μB) and O (0.23 μB) count as induced, and not as spins. Induced moments are by Hirshfeld's partitioning.", "All of one atom's couplings add up to: Ni +8.23 meV. The model fades them out between 12 and 24 Å, and each sum is of the faded ones, though the chief couplings are given whole.", "Cooled in UppASD, the model ends in a spiral or canted state, 1.1 meV per spin below this order. That gain is 20.4% of the cooled state's energy. In that state the Ni–Ni pairs at 2.89 Å that are parallel in this order have a mean cosine of −0.50, and the Ni–Ni pairs at 5.94 Å that are parallel in this order have a mean cosine of −0.50.", "In a classical Monte Carlo (UppASD) the cooled state orders at 21 K, against 40 K in mean field. Since that state isn't the collinear order that was calculated, neither of its temperatures is given as a value. Couplings from small turns may not hold so far from the calculated order, so they suggest only that turning some spins would lower it. Moments this small change their size as they turn, which the model leaves out, so the temperatures may be wrong by a factor of two or more.", "The response is on a k-mesh of 750 points, with a smearing of 0.1 eV.", "A metal's distant couplings converge slowly. In our test on 142 metals of up to 16 atoms, by the force theorem, a k-mesh 1.5 times as fine, with the couplings faded out by 36 Å, changed the mean-field temperature by a median 1%. It changed those stiffnesses and magnon speeds that we would give as values by a median 3%, and one in ten by over 14%, and it reversed the order's stability against small turns in 9 of the metals.", "The remaining notes are on the crystal's structure and ground state.", "The crystal comes out as a metal with its U, which suits insulators: a U favours moments, and an order of charges or orbitals that would open a gap can be missed."]}, "run_times": {"this_property": ["r²SCAN single point (12 atoms, 150 k-points, spin-polarised, light settings): 29 s on 4 vCPUs (AMD EPYC).", "r²SCAN single point with exchange couplings (12 atoms, 750 k-points, spin-polarised): 7.0 min on 8 vCPUs (Intel Xeon).", "UppASD, classical Heisenberg Monte Carlo temperature scan with the model's ground state (3 spins and 1,758 couplings per cell, supercells of some thousands of spins): 6.0 min on 2 vCPUs (AMD EPYC).", "Together these used 70 vCPU-minutes."]}}